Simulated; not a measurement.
{"formula": "Y2CoNi", "space_group": "P2_1/m", "property": "Bader charges", "method": {"name": "r²SCAN, with Bader's analysis of the density", "program": "our DFT code", "known_error": "In our tests on over 100 crystals, our DFT code's and VASP's mean charges of an element differed by 0.01 e in the median, and by about 0.3 e at most, in perchlorates, where our DFT code's match a calculation with all the electrons."}, "notes": ["A Bader charge is not an oxidation state: in a salt it's usually smaller, and in an alloy it also counts how the atoms share the space.", "Our own script averages the atoms' charges, and gives any maximum of the density on a bond between two like atoms of a non-metal or metalloid to those atoms.", "Electrons between the atoms, as in an electride, count as an atom's unless the density has a maximum there.", "The remaining notes are on the crystal's structure and ground state.", "r²SCAN puts the magnetic metals Cr, Fe and Co too low in energy beside many of their compounds, so one that has been made can seem unstable, most of all where that element is among its competing phases.", "A non-collinear magnetic order, of which none was calculated, may be lower.", "r²SCAN can give a metal moments that are too large, or that the real one lacks, and can choose the wrong order."], "values": {"mean_charges_e": {"Y": 1.48, "Co": -1.44, "Ni": -1.52}, "mean_basin_volumes_Å3": {"Y": 17.3, "Co": 23.7, "Ni": 23.4}}, "structure": {"cell": {"a": 5.769, "b": 3.822, "c": 7.902, "beta": 110.36}, "sites": [["Y", "2e", 0.2147, 0.25, 0.4294], ["Y", "2e", 0.2178, 0.25, 0.9285], ["Co", "2e", 0.6293, 0.25, 0.2812], ["Ni", "2e", 0.6272, 0.25, 0.7836]], "relaxed_in": "r²SCAN", "starting_structure": "a calculated one from the Alexandria database"}, "ground_state": {"method": "r²SCAN", "program": "our DFT code", "energy_above_hull_meV_per_atom": 51, "magnetic_order": "antiferromagnetic"}, "run_times": {"this_property": ["Our DFT code, r²SCAN single point with Bader charges (8 atoms, 560 k-points, spin-polarised): 1.9 min on 16 vCPUs (AMD EPYC)."]}}